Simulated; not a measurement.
{"formula": "Ti2NiRu", "space_group": "P4/mmm", "property": "Mössbauer parameters", "of": {"nucleus": "99Ru"}, "method": {"name": "r²SCAN", "program": "dft", "known_error": "In our tests its isomer shifts missed 11 measured ones by 0.06 mm/s on average, of a range of 1.9."}, "notes": ["The parameters are for atoms at rest. Velocities are for the γ ray of 89.4 keV. The coupling is eQVzz, for the excited level's tabulated quadrupole moment Q of +231 mb (Stone, IAEA, INDC(NDS)-0833, 2021).", "The hyperfine field rests on the calculated magnetic order, leaves out its orbital and dipolar parts, which can be as large, and isn't given as a value. In our tests on two oxides, with parallel spins, it was 0.9 and 2.9 times the measured one.", "The isomer shift is against Ru metal, from the density at the nucleus by a straight line that is fitted to the measured shifts of 11 sites. Four of those are complex ions, which we calculated in salts of our own choice. We haven't compared this nucleus's calculated couplings with measured ones.", "The gradients are those of the magnetic state, whose order, uneven filling of the orbitals or slight distortion can give a site a gradient or an asymmetry that the structure's symmetry forbids."], "caution": "The crystal's structure or ground state is in some doubt; see the notes after the results.", "values": {"sites": {"Ru": {"isomer_shift_mm_per_s": 0.2, "quadrupole_coupling_mm_per_s": -0.15, "Vzz_1e21_V_per_m2": -1.95, "asymmetry": 0.15, "Vzz_axis": "along c", "contact_hyperfine_field_T": null}}}, "structure": {"cell": {"a": 4.268, "c": 3.07}, "sites": [["Ti", "2e", 0, 0.5, 0.5], ["Ni", "1a", 0, 0, 0], ["Ru", "1c", 0.5, 0.5, 0]], "relaxed_in": "r²SCAN", "starting_structure": "a calculated one from the Alexandria database"}, "ground_state": {"method": "r²SCAN", "program": "dft", "energy_above_hull_meV_per_atom": 54, "magnetic_order": "antiferromagnetic"}, "notes_on_the_results": {"notes": ["At Ru the calculation gives a contact hyperfine field of zero.", "By Löwdin's projections, Ru's d orbitals hold 7.46 electrons, and dxy + dx²−y² − (dxz + dyz)/2 − dz² is +0.01, with z along the axis of Vzz. These counts move charge from anions to cations, so they compare only between sites with like neighbours, and to about 0.03 electron. A positive imbalance makes Vzz more positive, but uneven p orbitals, which aren't counted, often outweigh it.", "The remaining notes are on the crystal's structure and ground state.", "Only some starts reach its moments, and DFT often gives such a metal moments that the real one lacks, so this one's may not be real."]}, "run_times": {"this_property": ["r²SCAN single point with electric field gradients, 2 runs (8 atoms, spin-polarised): 66 s (1,728 k-points) and 2.4 min (3,840 k-points) on 16 vCPUs (Intel Xeon).", "r²SCAN single point (8 atoms, 768 k-points, spin-polarised): 40 s on 16 vCPUs (Intel Xeon).", "Together these used 66 vCPU-minutes."]}}